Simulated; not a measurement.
{"formula": "LiThPt2Ga2", "space_group": "P-3m1", "property": "relaxed structure and formation energy", "method": {"name": "r²SCAN", "program": "our DFT code", "known_error": "On alloys and other crystals with few anions or none in our tests, it missed measured formation enthalpies by 0.05 eV per atom and volumes by 1.5% on average. Its competing phases and elements may have used any of our builds. Put on one zero, their energies agreed within 0.13 meV per atom in nine of ten, but about one magnetic run in fifty ended in another state."}, "notes": ["A learned potential took the relaxation's first steps, and DFT finished it. No distortion of lower symmetry was looked for, except any that an order of spins or orbitals brings, so the crystal may be unstable against one.", "The values with spin–orbit coupling rest on a further run, with no atom moved. All the others leave it out. In our tests on ThN and ThTe, the coupling raised the formation energy by 0.01 eV per atom in our DFT code, but by 0.06 and 0.03 in VASP.", "The hull is built from a list of measured and predicted phases of these elements, in the same method. Most of those were relaxed by a learned potential and then loosely by DFT, which in a few left the potential's cell as it was.", "In our tests the cohesive energies of 22 transition metals missed by 0.4 eV per atom on average, and a compound carries its elements' errors in proportion.", "In our tests the cohesive energies of Th to Cm missed by up to 1 eV per atom.", "The states at the Fermi level are averaged over about 0.1 eV.", "The formation energy is relative to bcc Li, fcc Th, fcc Pt and α-Ga.", "Our list of phases has no other structure of this formula, so none was compared.", "Thorium has no stable isotope, so this crystal is radioactive."], "structure": {"cell": {"a": 4.329, "c": 6.785}, "sites": [["Li", "1a", 0, 0, 0], ["Th", "1b", 0, 0, 0.5], ["Pt", "2d", "1/3", "2/3", 0.2297], ["Ga", "2d", "1/3", "2/3", 0.8385]], "relaxed_in": "r²SCAN", "before_relaxation": {"source": "a calculated one from the Alexandria database", "space_group": "P-3m1", "cell": {"a": 4.382, "c": 6.724}, "sites": [["Li", "1a", 0, 0, 0], ["Th", "1b", 0, 0, 0.5], ["Pt", "2d", "1/3", "2/3", 0.2322], ["Ga", "2d", "1/3", "2/3", 0.8337]]}}, "values": {"formation_energy_eV_per_atom": -0.976, "energy_above_hull_meV_per_atom": 0, "cohesive_energy_eV_per_atom": 5.07, "band_gap_eV": 0.0, "states_at_fermi_level_per_eV_per_atom": 0.5, "unenhanced_sommerfeld_coefficient_mJ_per_K2_per_mol_of_atoms": 1.19, "density_g_per_cm3": 11.59, "volume_Å3_per_atom": 18.36, "magnetic_order": "none", "formation_energy_with_spin_orbit_eV_per_atom": -0.975, "band_gap_with_spin_orbit_eV": 0.0, "states_at_fermi_level_with_spin_orbit_per_eV_per_atom": 0.49, "dimensions_of_bonding": 3, "is_polar": false, "nearest_neighbours_Å": {"Pt–Ga": 2.54, "Li–Ga": 2.73, "Th–Pt": 3.1}, "neighbours": {"Li": "6 Ga at 2.73 Å, 6 Pt at 2.95 Å and 2 Th at 3.39 Å", "Th": "6 Pt at 3.10 Å, 2 Li at 3.39 Å and 6 Ga at 3.39 Å", "Pt": "4 Ga (3 at 2.54 and 1 at 2.65 Å), 3 Li at 2.95 Å and 3 Th at 3.10 Å", "Ga": "4 Pt (3 at 2.54 and 1 at 2.65 Å), 3 Li at 2.73 Å, 3 Ga at 3.32 Å and 3 Th at 3.39 Å"}, "shortest_distances_of_other_pairs_Å": {"Pt–Pt": 4.0}, "lowest_mixture_of_other_formulas": [{"formula": "Th3Pt4Ga4", "space_group": "Immm", "share_of_atoms": 0.55, "formation_energy_eV_per_atom": -1.112, "structure_is_by_analogy": true}, {"formula": "Li3Pt2Ga3", "space_group": "R3m", "share_of_atoms": 0.267, "formation_energy_eV_per_atom": -0.708, "structure_is_from": "Alexandria"}, {"formula": "Li2PtGa", "space_group": "F-43m", "share_of_atoms": 0.133, "formation_energy_eV_per_atom": -0.693, "structure_is_from": "the Materials Project"}, {"formula": "ThPt2", "space_group": "I4/mmm", "share_of_atoms": 0.05, "formation_energy_eV_per_atom": -1.327, "structure_is_from": "the Materials Project"}], "energy_above_that_mixture_meV_per_atom": -18}, "notes_on_the_results": {"notes": ["The relaxed crystal is itself among the listed phases, one from Alexandria.", "No lower state came from starting with parallel or opposed spins."]}, "run_times": {"relaxation_and_ground_state": ["The learned potential PET-MAD, first guess at the structure, which DFT may not use (6 atoms): 11 s on 4 vCPUs (Intel Xeon).", "Our DFT code, r²SCAN single point, 9 runs: from 5 s (6 atoms, 320 k-points, light settings) to 30 s (12 atoms, 192 k-points, spin-polarised, light settings) on 4 vCPUs, summing to 2.1 min.", "Our DFT code, r²SCAN single point, 2 runs (12 atoms, spin-polarised, light settings): 5 s (160 k-points) and 20 s (256 k-points) on 16 vCPUs.", "Our DFT code, r²SCAN relaxation (6 atoms, 450 k-points, 6 steps): 22 s on 4 vCPUs (Intel Xeon).", "Our DFT code, r²SCAN relaxation (6 atoms, 972 k-points, 5 steps): 18 s on 16 vCPUs (Intel Xeon).", "Our DFT code, r²SCAN single point with band energies (6 atoms, 450 k-points, bands at 254 k-points): 35 s on 4 vCPUs (Intel Xeon).", "Our DFT code, r²SCAN single point with density of states (6 atoms, 240 k-points, 1,920-point k-mesh for the density of states): 15 s on 4 vCPUs (Intel Xeon).", "Our DFT code, r²SCAN+SOC single point with density of states (6 atoms, 240 k-points, 1,920-point k-mesh for the density of states): 20 s on 16 vCPUs (Intel Xeon).", "Together these used 31 vCPU-minutes."]}}